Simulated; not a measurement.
{"formula": "MgRhCu2", "space_group": "P4/mmm", "property": "Bader charges", "method": {"name": "r²SCAN, with Bader's analysis of the density", "program": "our DFT code", "known_error": "In our tests on over 100 crystals, our DFT code's and VASP's mean charges of an element differed by 0.01 e in the median, and by about 0.3 e at most, in perchlorates, where our DFT code's match a calculation with all the electrons."}, "notes": ["A Bader charge is not an oxidation state: in a salt it's usually smaller, and in an alloy it also counts how the atoms share the space.", "Our own script averages the atoms' charges, and gives any maximum of the density on a bond between two like atoms of a non-metal or metalloid to those atoms.", "Electrons between the atoms, as in an electride, count as an atom's unless the density has a maximum there."], "structure": {"cell": {"a": 3.702, "c": 3.861}, "sites": [["Mg", "1a", 0, 0, 0], ["Rh", "1c", 0.5, 0.5, 0], ["Cu", "2e", 0, 0.5, 0.5]], "relaxed_in": "r²SCAN", "starting_structure": "a calculated one from the Alexandria database"}, "values": {"mean_charges_e": {"Mg": 1.59, "Rh": -1.02, "Cu": -0.29}, "mean_basin_volumes_Å3": {"Mg": 5.0, "Rh": 19.8, "Cu": 14.0}}, "ground_state": {"method": "r²SCAN", "program": "our DFT code", "energy_above_hull_meV_per_atom": 46, "magnetic_order": "none"}, "run_times": {"this_property": ["Our DFT code, r²SCAN single point with Bader charges (4 atoms, 3,888 k-points): 19 s on 4 vCPUs (AMD EPYC)."]}}